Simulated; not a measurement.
{"formula": "Ba5Ti2N6", "space_group": "P-1", "property": "refractive index and optical absorption", "method": {"name": "r²SCAN by independent particles, moved to HSE06's gap, without excitons, local fields, phonons or spin–orbit coupling", "program": "dft", "known_error": "In our tests on 54 crystals with direct gaps over 1.2 eV, it missed the refractive index measured below the gap by 3% on average, while Abbe numbers were about a quarter too high, and absorption near the edge was often only half the measured."}, "notes": ["The onsets share the error of HSE06's gap. In our tests on 150 semiconductors to which it gave 1 to 4 eV, HSE06 missed the measured gap by 0.3 eV on average, and was up to about 1 eV too narrow in ionic ones.", "Coordinates of k are in the reciprocal axes of the conventional cell.", "The remaining notes are on the crystal's structure and ground state.", "The gap in r²SCAN is typically 20 to 30% too narrow, by our tests."], "structure": {"cell": {"a": 6.546, "b": 9.455, "c": 9.835, "alpha": 106.36, "beta": 101.71, "gamma": 108.93}, "sites": [["Ba", "2i", 0.0369, 0.224, 0.047], ["Ba", "2i", 0.1588, 0.3626, 0.446], ["Ba", "2i", 0.1934, 0.4834, 0.8593], ["Ba", "2i", 0.2071, 0.9464, 0.3973], ["Ba", "2i", 0.4248, 0.0906, 0.8753], ["Ti", "2i", 0.4452, 0.6529, 0.3081], ["Ti", "2i", 0.469, 0.7426, 0.7081], ["N", "2i", 0.2331, 0.7453, 0.795], ["N", "2i", 0.2432, 0.6623, 0.1491], ["N", "2i", 0.2548, 0.1986, 0.6659], ["N", "2i", 0.2632, 0.0665, 0.1767], ["N", "2i", 0.3746, 0.7175, 0.4964], ["N", "2i", 0.4557, 0.4369, 0.2734]], "relaxed_in": "r²SCAN", "starting_structure": "a calculated one from the Materials Project"}, "values": {"refractive_index_at_long_wavelengths": 2.5, "electronic_permittivity": 6.26, "refractive_index_at_589_nm": 2.71, "refractive_index_at_589_nm_by_polarisation": {"at 55° from b": 2.68, "at 33° from a": 2.69, "at 38° from c": 2.77}, "birefringence_at_long_wavelengths": 0.075, "birefringence_at_589_nm": 0.091, "abbe_number": null, "onset_of_direct_absorption_at_1_per_μm_eV": 2.61, "onset_above_band_gap_eV": 0.19, "onset_of_direct_absorption_at_10_per_μm_eV": 3.11, "direct_absorption_at_589_nm_per_μm": 0, "efficiency_of_an_ideal_solar_cell_0.5_μm_thick_by_direct_absorption_percent": 9.6}, "ground_state": {"method": "r²SCAN", "program": "dft", "energy_above_hull_meV_per_atom": 0, "magnetic_order": "none"}, "notes_on_the_results": {"notes": ["Every transition is moved up by 0.61 eV, which makes the least direct gap 2.49 eV, as in HSE06. The band gap in HSE06 is 2.42 eV, and without phonons nothing is absorbed between the two.", "The transition across r²SCAN's least direct gap, at the zone-boundary point k = (0.5, 0, 0), is forbidden or nearly so: its Kane energy 2|p|²/m is under 0.01 eV. The first transition at that point whose mean Kane energy is 1 eV or more lies 1.69 eV higher.", "Some polarisation reaches 1 per μm at 2.54 eV, and at 2.81 eV all of them do, a spread of 0.27 eV. The first polarisation lies at 28° from a and the last at 32° from b, 85° apart.", "Up to 9 eV, the mean ε₂, smoothed, has a peak of 7.5 at 5.4 eV.", "The mean index rises by 0.2459 from 656 to 486 nm, for an Abbe number of 7.0, which doesn't count, since the crystal absorbs at or near those wavelengths.", "Sunlight (AM1.5G) offers 7.3 mA/cm² above the band gap of 2.42 eV, of which a film 500 nm thick on a mirror, with no reflection at its front, absorbs 4.9 by direct transitions. With only the radiative loss of a perfect absorber with that gap, a film's efficiency would be 9.6%."]}, "run_times": {"this_property": ["HSE06 single point with band energies (26 atoms, 24 k-points, bands at 2 k-points): 29 s on 32 vCPUs (AMD EPYC).", "r²SCAN single point with independent-particle optics, 2 runs (26 atoms, 45 k-points): 26 s (1 k-point for the optics, 112 empty bands) and 15 min (170 empty bands) on 16 vCPUs (AMD EPYC).", "Together these used 4.5 vCPU-hours."]}}